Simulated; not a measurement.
{"series": "Core levels after adsorption of GaMe3 on the close-packed faces of bare metals", "what_changes": "the metal", "about": "These values are gathered from the members' own records, and the series may have further members that aren't given here. A pair of members is compared in the methods that have both. The methods disagree on it if two put it in opposite orders, each by more than any stated margin, and it's otherwise too close to tell if one is within that margin. Signs are counted likewise. A percentage is null where the mean size is within the margin. Agreement between methods doesn't show that they're right.", "quantities": [{"quantity": "Ga 2p3/2 binding energy from the Fermi level, in eV", "methods_and_checks": ["Plane-wave PAW DFT in VASP 6.6.1, as the difference of total energies with and without a core hole, corrected on a surface for the hole's periodic images. Each functional takes the same structure, which r²SCAN+rVV10 in our DFT code relaxed, mostly from a learned potential's proposal. Each element's binding energies are tied to one measured line, so the functionals' agreement on their size shows little, and it's their changes between members that test them. The runs have a frozen core, and on our test molecules r²SCAN's 2p shifts of Al, Si, P and S were on average 6 to 7% larger than all-electron PySCF's, by up to 0.6 eV, and some metals' were off by as large a share or more. A small shift whose initial- and final-state parts nearly cancel can be off by a larger one. A member with unlike atoms of an element gives the sort that its note names. Unless the quantity names an element, that atom can be of another element from one member to the next, as the one that binds comes first. Outside metals each face has its own zero, its vacuum level, so a change of binding energy between faces includes that of their potentials, and spectra wouldn't show it as it stands. Members can differ in their site and coverage, and their own records have the known errors."], "members": [{"member": "bare Co(0001)", "note": "2p3/2 of Ga in GaMe3, bonded to 3 C, and to 3 Co of the surface; its sort is unchecked against measurements", "r²SCAN": 1115.7, "RPBE": 1115.72, "PBEsol": 1115.66}, {"member": "bare Mo(110)", "note": "2p3/2 of Ga in GaMe3, bonded to 3 C, and to 3 Mo of the surface; its sort is unchecked against measurements", "r²SCAN": 1116.17, "RPBE": 1116.13, "PBEsol": 1116.1}, {"member": "bare Ru(0001)", "note": "2p3/2 of Ga in GaMe3, bonded to 3 C, and to 3 Ru of the surface; its sort is unchecked against measurements", "r²SCAN": 1116.2, "RPBE": 1116.15, "PBEsol": 1116.12}, {"member": "bare W(110)", "note": "2p3/2 of Ga in GaMe3, bonded to 3 C, and to 3 W of the surface; its sort is unchecked against measurements", "r²SCAN": 1116.14, "RPBE": 1116.13, "PBEsol": 1116.11}], "agreement": {"margin": 0.1, "all methods": {"on_each_member's_sign": {"agree": 4, "disagree": 0}, "on_each_pair's_order": {"agree": 3, "disagree": 0, "too_close_to_tell": 3}}, "RPBE against r²SCAN": {"on_each_member's_sign": {"agree": 4, "disagree": 0}, "on_each_pair's_order": {"agree": 3, "disagree": 0, "too_close_to_tell": 3}, "mean_difference": -0.02, "mean_absolute_difference_as_percent_of_the_mean_size": 0.0, "mean_absolute_difference_in_changes_between_members_as_percent_of_their_mean_size": 15.7}, "PBEsol against r²SCAN": {"on_each_member's_sign": {"agree": 4, "disagree": 0}, "on_each_pair's_order": {"agree": 3, "disagree": 0, "too_close_to_tell": 3}, "mean_difference": -0.055, "mean_absolute_difference_as_percent_of_the_mean_size": 0.0, "mean_absolute_difference_in_changes_between_members_as_percent_of_their_mean_size": 11.8}}}, {"quantity": "shift from free GaMe3's Ga bonded to 3 C, in eV", "methods_and_checks": ["Plane-wave PAW DFT in VASP 6.6.1, as the difference of total energies with and without a core hole, corrected on a surface for the hole's periodic images. Each functional takes the same structure, which r²SCAN+rVV10 in our DFT code relaxed, mostly from a learned potential's proposal. Each element's binding energies are tied to one measured line, so the functionals' agreement on their size shows little, and it's their changes between members that test them. The runs have a frozen core, and on our test molecules r²SCAN's 2p shifts of Al, Si, P and S were on average 6 to 7% larger than all-electron PySCF's, by up to 0.6 eV, and some metals' were off by as large a share or more. A small shift whose initial- and final-state parts nearly cancel can be off by a larger one. A member with unlike atoms of an element gives the sort that its note names. Unless the quantity names an element, that atom can be of another element from one member to the next, as the one that binds comes first. Outside metals each face has its own zero, its vacuum level, so a change of binding energy between faces includes that of their potentials, and spectra wouldn't show it as it stands. Members can differ in their site and coverage, and their own records have the known errors."], "members": [{"member": "bare Co(0001)", "note": "2p3/2 of Ga in GaMe3, bonded to 3 C, and to 3 Co of the surface; counted from free GaMe3's Ga bonded to 3 C; its sort is unchecked against measurements", "r²SCAN": -2.44, "RPBE": -2.51, "PBEsol": -2.31}, {"member": "bare Mo(110)", "note": "2p3/2 of Ga in GaMe3, bonded to 3 C, and to 3 Mo of the surface; counted from free GaMe3's Ga bonded to 3 C; its sort is unchecked against measurements", "r²SCAN": -2.36, "RPBE": -2.43, "PBEsol": -2.23}, {"member": "bare Ru(0001)", "note": "2p3/2 of Ga in GaMe3, bonded to 3 C, and to 3 Ru of the surface; counted from free GaMe3's Ga bonded to 3 C; its sort is unchecked against measurements", "r²SCAN": -1.91, "RPBE": -1.99, "PBEsol": -1.78}, {"member": "bare W(110)", "note": "2p3/2 of Ga in GaMe3, bonded to 3 C, and to 3 W of the surface; counted from free GaMe3's Ga bonded to 3 C; its sort is unchecked against measurements", "r²SCAN": -2.11, "RPBE": -2.19, "PBEsol": -2.05}], "agreement": {"margin": 0.1, "all methods": {"on_each_member's_sign": {"agree": 4, "disagree": 0}, "on_each_pair's_order": {"agree": 5, "disagree": 0, "too_close_to_tell": 1}}, "RPBE against r²SCAN": {"on_each_member's_sign": {"agree": 4, "disagree": 0}, "on_each_pair's_order": {"agree": 5, "disagree": 0, "too_close_to_tell": 1}, "mean_difference": -0.075, "mean_absolute_difference_as_percent_of_the_mean_size": 3.4, "mean_absolute_difference_in_changes_between_members_as_percent_of_their_mean_size": 2.2}, "PBEsol against r²SCAN": {"on_each_member's_sign": {"agree": 4, "disagree": 0}, "on_each_pair's_order": {"agree": 5, "disagree": 0, "too_close_to_tell": 1}, "mean_difference": 0.112, "mean_absolute_difference_as_percent_of_the_mean_size": 5.1, "mean_absolute_difference_in_changes_between_members_as_percent_of_their_mean_size": 11.4}}}, {"quantity": "C 1s binding energy from the Fermi level, in eV", "methods_and_checks": ["Plane-wave PAW DFT in VASP 6.6.1, as the difference of total energies with and without a core hole, corrected on a surface for the hole's periodic images. Each functional takes the same structure, which r²SCAN+rVV10 in our DFT code relaxed, mostly from a learned potential's proposal. Each element's binding energies are tied to one measured line, so the functionals' agreement on their size shows little, and it's their changes between members that test them. The runs have a frozen core, and on our test molecules r²SCAN's 2p shifts of Al, Si, P and S were on average 6 to 7% larger than all-electron PySCF's, by up to 0.6 eV, and some metals' were off by as large a share or more. A small shift whose initial- and final-state parts nearly cancel can be off by a larger one. A member with unlike atoms of an element gives the sort that its note names. Unless the quantity names an element, that atom can be of another element from one member to the next, as the one that binds comes first. Outside metals each face has its own zero, its vacuum level, so a change of binding energy between faces includes that of their potentials, and spectra wouldn't show it as it stands. Members can differ in their site and coverage, and their own records have the known errors."], "members": [{"member": "bare Co(0001)", "note": "1s of C in GaMe3, bonded to 3 H and Ga, and to Co of the surface; its sort is unchecked against measurements", "r²SCAN": 282.97, "RPBE": 283.09, "PBEsol": 283.12}, {"member": "bare Mo(110)", "note": "1s of C in GaMe3, bonded to 3 H and Ga, and to Mo of the surface; its sort is unchecked against measurements", "r²SCAN": 283.57, "RPBE": 283.62, "PBEsol": 283.65}, {"member": "bare Ru(0001)", "note": "1s of C in GaMe3, bonded to 3 H and Ga, and to Ru of the surface; its sort is unchecked against measurements", "r²SCAN": 283.41, "RPBE": 283.45, "PBEsol": 283.47}, {"member": "bare W(110)", "note": "1s of C in GaMe3, bonded to 3 H and Ga, and to W of the surface; its sort is unchecked against measurements", "r²SCAN": 283.35, "RPBE": 283.46, "PBEsol": 283.5}], "agreement": {"margin": 0.1, "all methods": {"on_each_member's_sign": {"agree": 4, "disagree": 0}, "on_each_pair's_order": {"agree": 5, "disagree": 0, "too_close_to_tell": 1}}, "RPBE against r²SCAN": {"on_each_member's_sign": {"agree": 4, "disagree": 0}, "on_each_pair's_order": {"agree": 5, "disagree": 0, "too_close_to_tell": 1}, "mean_difference": 0.08, "mean_absolute_difference_as_percent_of_the_mean_size": 0.0, "mean_absolute_difference_in_changes_between_members_as_percent_of_their_mean_size": 16.1}, "PBEsol against r²SCAN": {"on_each_member's_sign": {"agree": 4, "disagree": 0}, "on_each_pair's_order": {"agree": 5, "disagree": 0, "too_close_to_tell": 1}, "mean_difference": 0.11, "mean_absolute_difference_as_percent_of_the_mean_size": 0.0, "mean_absolute_difference_in_changes_between_members_as_percent_of_their_mean_size": 18.3}}}, {"quantity": "shift from free GaMe3's C bonded to 3 H and Ga, in eV", "methods_and_checks": ["Plane-wave PAW DFT in VASP 6.6.1, as the difference of total energies with and without a core hole, corrected on a surface for the hole's periodic images. Each functional takes the same structure, which r²SCAN+rVV10 in our DFT code relaxed, mostly from a learned potential's proposal. Each element's binding energies are tied to one measured line, so the functionals' agreement on their size shows little, and it's their changes between members that test them. The runs have a frozen core, and on our test molecules r²SCAN's 2p shifts of Al, Si, P and S were on average 6 to 7% larger than all-electron PySCF's, by up to 0.6 eV, and some metals' were off by as large a share or more. A small shift whose initial- and final-state parts nearly cancel can be off by a larger one. A member with unlike atoms of an element gives the sort that its note names. Unless the quantity names an element, that atom can be of another element from one member to the next, as the one that binds comes first. Outside metals each face has its own zero, its vacuum level, so a change of binding energy between faces includes that of their potentials, and spectra wouldn't show it as it stands. Members can differ in their site and coverage, and their own records have the known errors."], "members": [{"member": "bare Co(0001)", "note": "1s of C in GaMe3, bonded to 3 H and Ga, and to Co of the surface; counted from free GaMe3's C bonded to 3 H and Ga; its sort is unchecked against measurements", "r²SCAN": -1.59, "RPBE": -1.68, "PBEsol": -1.45}, {"member": "bare Mo(110)", "note": "1s of C in GaMe3, bonded to 3 H and Ga, and to Mo of the surface; counted from free GaMe3's C bonded to 3 H and Ga; its sort is unchecked against measurements", "r²SCAN": -1.38, "RPBE": -1.5, "PBEsol": -1.29}, {"member": "bare Ru(0001)", "note": "1s of C in GaMe3, bonded to 3 H and Ga, and to Ru of the surface; counted from free GaMe3's C bonded to 3 H and Ga; its sort is unchecked against measurements", "r²SCAN": -1.12, "RPBE": -1.24, "PBEsol": -1.03}, {"member": "bare W(110)", "note": "1s of C in GaMe3, bonded to 3 H and Ga, and to W of the surface; counted from free GaMe3's C bonded to 3 H and Ga; its sort is unchecked against measurements", "r²SCAN": -1.31, "RPBE": -1.42, "PBEsol": -1.25}], "agreement": {"margin": 0.1, "all methods": {"on_each_member's_sign": {"agree": 4, "disagree": 0}, "on_each_pair's_order": {"agree": 5, "disagree": 0, "too_close_to_tell": 1}}, "RPBE against r²SCAN": {"on_each_member's_sign": {"agree": 4, "disagree": 0}, "on_each_pair's_order": {"agree": 5, "disagree": 0, "too_close_to_tell": 1}, "mean_difference": -0.11, "mean_absolute_difference_as_percent_of_the_mean_size": 8.1, "mean_absolute_difference_in_changes_between_members_as_percent_of_their_mean_size": 6.8}, "PBEsol against r²SCAN": {"on_each_member's_sign": {"agree": 4, "disagree": 0}, "on_each_pair's_order": {"agree": 5, "disagree": 0, "too_close_to_tell": 1}, "mean_difference": 0.095, "mean_absolute_difference_as_percent_of_the_mean_size": 7.0, "mean_absolute_difference_in_changes_between_members_as_percent_of_their_mean_size": 16.2}}}, {"quantity": "shift from the substrate's own line, of a surface atom that the species has changed, in eV", "methods_and_checks": ["Plane-wave PAW DFT in VASP 6.6.1, as the difference of total energies with and without a core hole, corrected on a surface for the hole's periodic images. Each functional takes the same structure, which r²SCAN+rVV10 in our DFT code relaxed, mostly from a learned potential's proposal. Each element's binding energies are tied to one measured line, so the functionals' agreement on their size shows little, and it's their changes between members that test them. The runs have a frozen core, and on our test molecules r²SCAN's 2p shifts of Al, Si, P and S were on average 6 to 7% larger than all-electron PySCF's, by up to 0.6 eV, and some metals' were off by as large a share or more. A small shift whose initial- and final-state parts nearly cancel can be off by a larger one. A member with unlike atoms of an element gives the sort that its note names. Unless the quantity names an element, that atom can be of another element from one member to the next, as the one that binds comes first. Outside metals each face has its own zero, its vacuum level, so a change of binding energy between faces includes that of their potentials, and spectra wouldn't show it as it stands. Members can differ in their site and coverage, and their own records have the known errors."], "members": [{"member": "bare Co(0001)", "note": "2p3/2 of surface Co bonded to 9 Co, and to C and Ga of the species; its own record has a doubt; its sort is unchecked against measurements", "r²SCAN": -0.13, "RPBE": -0.17, "PBEsol": -0.17}, {"member": "bare Mo(110)", "note": "3d5/2 of surface Mo bonded to 10 Mo, and to C and Ga of the species; its sort is unchecked against measurements", "r²SCAN": -0.12, "RPBE": -0.14, "PBEsol": -0.13}, {"member": "bare Ru(0001)", "note": "3d5/2 of surface Ru bonded to 9 Ru, and to C and Ga of the species; its sort is unchecked against measurements", "r²SCAN": -0.29, "RPBE": -0.28, "PBEsol": -0.25}, {"member": "bare W(110)", "note": "4f7/2 of surface W bonded to H and 10 W, and to C and Ga of the species; its sort is unchecked against measurements", "r²SCAN": -0.07, "RPBE": -0.08, "PBEsol": -0.06}], "agreement": {"margin": 0.1, "all methods": {"on_each_member's_sign": {"agree": 3, "disagree": 0, "too_close_to_tell": 1}, "on_each_pair's_order": {"agree": 2, "disagree": 0, "too_close_to_tell": 4}}, "RPBE against r²SCAN": {"on_each_member's_sign": {"agree": 3, "disagree": 0, "too_close_to_tell": 1}, "on_each_pair's_order": {"agree": 3, "disagree": 0, "too_close_to_tell": 3}, "mean_difference": -0.015, "mean_absolute_difference_as_percent_of_the_mean_size": 13.1, "mean_absolute_difference_in_changes_between_members_as_percent_of_their_mean_size": 23.9}, "PBEsol against r²SCAN": {"on_each_member's_sign": {"agree": 3, "disagree": 0, "too_close_to_tell": 1}, "on_each_pair's_order": {"agree": 2, "disagree": 0, "too_close_to_tell": 4}, "mean_difference": 0.0, "mean_absolute_difference_as_percent_of_the_mean_size": 16.4, "mean_absolute_difference_in_changes_between_members_as_percent_of_their_mean_size": 38.8}}}]}